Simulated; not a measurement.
{"material": "amorphous Tm₀.₇La₀.₃O₁.₂₉N₀.₁₄ on GaN", "family": "amorphous insulators on GaN and silicon carbide", "design": {"channel": "GaN", "host": "Tm", "guest": "La", "share": 0.3, "nitrogen": 0.1}, "what": "one periodic stack of amorphous Tm₀.₇La₀.₃O₁.₂₉N₀.₁₄ and GaN(0001), with two interfaces", "formula": "Ga120La13Tm30H18N127O63", "method": "Quenched from the melt with the learned potential PET-MAD, and partly relaxed in r²SCAN (our DFT code) with the channel's inner planes held. The barriers use this stack's line-up, HSE06 edges for the channel, and dielectric-dependent PBE0 edges for the vibrating glass. The channel is two mirrored halves, whose backs are capped with hydrogen and face each other across a gap.", "check_against_measurements": {"summary": "Barriers for holes were compared with 18 photoemission values from three groups, mostly of simple oxides on GaN. A change of insulator within one group's values was 0.63 eV off, against 1.03 eV for predicting no change, but among the metal oxides alone it was hardly better than predicting no change. Barriers for electrons failed the same check (1.6 eV off, no better than no change), and oxynitrides, the interface's own dipole and the other properties are unchecked.", "properties": {"barrier for holes": {"bar": "missed, with an error in a change of 0.63 eV, where 0.5 was allowed and predicting no change gives 1.03", "least_change_taken_as_resolved": "0.65 eV"}}, "failed": {"barrier for electrons": "an error in a change of 1.63 eV, against a bar of 0.50 and 1.60 for predicting no change"}}, "known_limit": "Against 12 measured cases on GaN and SiC, ten of this method's conduction edges were within about 0.8 eV, as often high as low. MgO's was about 3 eV too low, and that of an oxide of Al and Ti 1.5 eV too high. So a change in the barrier for electrons between insulators was no better than predicting none. Where our DFT code holds a lanthanide's 4f shell in the core, it uses pslibrary's PAW files with an added f projector. That projector was set by agreement with VASP, so a repeat in VASP isn't wholly independent.", "caveats": ["The learned potential treated Tm as Lu. DFT has Tm with its 4f shell in the core, so the edges leave out any 4f levels.", "By our own rule, a cell is partly crystallised if its cations' strongest Bragg peak is over half a perfect crystal's. Glassy ones have 0.15 to 0.4 of it, and some lie between.", "The hybrid's gaps of these glasses can miss those of real films by about 2 eV either way. Silica's is 9.9 eV against a measured 8.9 (Afanas'ev and Stesmans, 2000), and MgO's barriers on GaN are 2.3 eV for holes and 0.1 for electrons, against a measured 1.2 and 2.8 (Supardan and colleagues, 2019)."], "quench_ps": 13.8, "partly_crystallised": false, "strongest_bragg_peak_of_the_cations": 0.305, "barriers_ev": {"electrons": 1.95, "holes": -0.919}, "r2scan_gap_at_one_k_point_ev": 0.724, "largest_force_left_ev_angstrom": 0.163, "structure_from_learned_potential": {"lattice_angstrom": [[9.567, 5.524, 0.0], [-9.567, 5.524, 0.0], [0.0, 0.0, 47.622]], "sites_fractional": [["Ga", 0.003, 0.4997, 0.5913], ["Ga", 0.159, 0.8337, 0.5872], ["Ga", 0.002, 0.0046, 0.591], ["Ga", 0.1838, 0.3466, 0.5891], ["Ga", 0.3296, 0.6704, 0.5774], ["Ga", 0.3296, 0.1676, 0.5899], ["Ga", 0.4703, 0.491, 0.5899], ["Ga", 0.6664, 0.8344, 0.5811], ["Ga", 0.4996, 0.0049, 0.5886], ["Ga", 0.6653, 0.337, 0.5915], ["Ga", 0.8277, 0.6657, 0.5909], ["Ga", 0.837, 0.1711, 0.5931], ["N", 0.1619, 0.6688, 0.574], ["N", 0.3311, 0.0006, 0.5756], ["N", 0.1658, 0.1693, 0.5757], ["N", 0.3309, 0.508, 0.5698], ["N", 0.5004, 0.8384, 0.5748], ["N", 0.4979, 0.3375, 0.5769], ["N", 0.6537, 0.659, 0.5779], ["N", 0.8329, 0.0026, 0.576], ["N", 0.6688, 0.1707, 0.5768], ["N", 0.8344, 0.5014, 0.5774], ["N", 0.9913, 0.8341, 0.5757], ["N", 0.0059, 0.3352, 0.5772], ["Ga", 0.1621, 0.6661, 0.5329], ["Ga", 0.333, 0.0008, 0.5346], ["Ga", 0.1667, 0.1669, 0.5349], ["Ga", 0.333, 0.4979, 0.5308], ["Ga", 0.5012, 0.8364, 0.5321], ["Ga", 0.5, 0.3331, 0.5354], ["Ga", 0.6651, 0.6628, 0.5346], ["Ga", 0.8369, 0.004, 0.5344], ["Ga", 0.6685, 0.1686, 0.5355], ["Ga", 0.8333, 0.4995, 0.5358], ["Ga", 0.9981, 0.8339, 0.5349], ["Ga", 0.0013, 0.3337, 0.5358], ["N", 0.0, 0.5, 0.5212], ["N", 0.1667, 0.8333, 0.5212], ["N", 0.0, 0.0, 0.5212], ["N", 0.1667, 0.3333, 0.5212], ["N", 0.3333, 0.6667, 0.5212], ["N", 0.3333, 0.1667, 0.5212], ["N", 0.5, 0.5, 0.5212], ["N", 0.6667, 0.8333, 0.5212], ["N", 0.5, 0.0, 0.5212], ["N", 0.6667, 0.3333, 0.5212], ["N", 0.8333, 0.6667, 0.5212], ["N", 0.8333, 0.1667, 0.5212], ["Ga", 0.0, 0.5, 0.4801], ["Ga", 0.1667, 0.8333, 0.4801], ["Ga", 0.0, 0.0, 0.4801], ["Ga", 0.1667, 0.3333, 0.4801], ["Ga", 0.3333, 0.6667, 0.4801], ["Ga", 0.3333, 0.1667, 0.4801], ["Ga", 0.5, 0.5, 0.4801], ["Ga", 0.6667, 0.8333, 0.4801], ["Ga", 0.5, 0.0, 0.4801], ["Ga", 0.6667, 0.3333, 0.4801], ["Ga", 0.8333, 0.6667, 0.4801], ["Ga", 0.8333, 0.1667, 0.4801], ["N", 0.1667, 0.6667, 0.4667], ["N", 0.3333, 1.0, 0.4667], ["N", 0.1667, 0.1667, 0.4667], ["N", 0.3333, 0.5, 0.4667], ["N", 0.5, 0.8333, 0.4667], ["N", 0.5, 0.3333, 0.4667], ["N", 0.6667, 0.6667, 0.4667], ["N", 0.8333, 1.0, 0.4667], ["N", 0.6667, 0.1667, 0.4667], ["N", 0.8333, 0.5, 0.4667], ["N", 0.0, 0.8333, 0.4667], ["N", 1.0, 0.3333, 0.4667], ["Ga", 0.1667, 0.6667, 0.4256], ["Ga", 0.3333, 1.0, 0.4256], ["Ga", 0.1667, 0.1667, 0.4256], ["Ga", 0.3333, 0.5, 0.4256], ["Ga", 0.5, 0.8333, 0.4256], ["Ga", 0.5, 0.3333, 0.4256], ["Ga", 0.6667, 0.6667, 0.4256], ["Ga", 0.8333, 1.0, 0.4256], ["Ga", 0.6667, 0.1667, 0.4256], ["Ga", 0.8333, 0.5, 0.4256], ["Ga", 0.0, 0.8333, 0.4256], ["Ga", 1.0, 0.3333, 0.4256], ["N", 0.0, 0.5, 0.4121], ["N", 0.1667, 0.8333, 0.4121], ["N", 0.0, 0.0, 0.4121], ["N", 0.1667, 0.3333, 0.4121], ["N", 0.3333, 0.6667, 0.4121], ["N", 0.3333, 0.1667, 0.4121], ["N", 0.5, 0.5, 0.4121], ["N", 0.6667, 0.8333, 0.4121], ["N", 0.5, 0.0, 0.4121], ["N", 0.6667, 0.3333, 0.4121], ["N", 0.8333, 0.6667, 0.4121], ["N", 0.8333, 0.1667, 0.4121], ["Ga", 0.0, 0.5, 0.371], ["Ga", 0.1667, 0.8333, 0.371], ["Ga", 0.0, 0.0, 0.371], ["Ga", 0.1667, 0.3333, 0.371], ["Ga", 0.3333, 0.6667, 0.371], ["Ga", 0.3333, 0.1667, 0.371], ["Ga", 0.5, 0.5, 0.371], ["Ga", 0.6667, 0.8333, 0.371], ["Ga", 0.5, 0.0, 0.371], ["Ga", 0.6667, 0.3333, 0.371], ["Ga", 0.8333, 0.6667, 0.371], ["Ga", 0.8333, 0.1667, 0.371], ["N", 0.1667, 0.6667, 0.3576], ["N", 0.3333, 1.0, 0.3576], ["N", 0.1667, 0.1667, 0.3576], ["N", 0.3333, 0.5, 0.3576], ["N", 0.5, 0.8333, 0.3576], ["N", 0.5, 0.3333, 0.3576], ["N", 0.6667, 0.6667, 0.3576], ["N", 0.8333, 1.0, 0.3576], ["N", 0.6667, 0.1667, 0.3576], ["N", 0.8333, 0.5, 0.3576], ["N", 0.0, 0.8333, 0.3576], ["N", 1.0, 0.3333, 0.3576], ["H", 0.3333, 1.0, 0.3362], ["H", 0.1667, 0.1667, 0.3362], ["H", 0.3333, 0.5, 0.3362], ["H", 0.5, 0.8333, 0.3362], ["H", 0.6667, 0.6667, 0.3362], ["H", 0.6667, 0.1667, 0.3362], ["H", 0.8333, 0.5, 0.3362], ["H", 0.0, 0.8333, 0.3362], ["H", 1.0, 0.3333, 0.3362], ["Ga", 0.0009, 0.5003, 0.9975], ["Ga", 0.1712, 0.8345, 0.0003], ["Ga", 0.0001, 0.0054, 0.9993], ["Ga", 0.1729, 0.3339, 0.0085], ["Ga", 0.3311, 0.6629, 0.9989], ["Ga", 0.3379, 0.1661, 0.9987], ["Ga", 0.5052, 0.502, 0.0019], ["Ga", 0.6676, 0.8303, 0.0004], ["Ga", 0.5095, 0.9994, 0.9993], ["Ga", 0.6687, 0.3359, 0.9983], ["Ga", 0.8368, 0.6676, 0.9994], ["Ga", 0.8348, 0.1689, 0.0088], ["N", 0.1653, 0.6639, 0.0128], ["N", 0.3411, 0.0013, 0.0129], ["N", 0.17, 0.1653, 0.0136], ["N", 0.3366, 0.5013, 0.0149], ["N", 0.4993, 0.8287, 0.0132], ["N", 0.5021, 0.3321, 0.0136], ["N", 0.6731, 0.6685, 0.0143], ["N", 0.8336, 0.0009, 0.0144], ["N", 0.6693, 0.1715, 0.0141], ["N", 0.8361, 0.4999, 0.0128], ["N", 0.0028, 0.8385, 0.0127], ["N", 0.0048, 0.3358, 0.0137], ["Ga", 0.1666, 0.6664, 0.054], ["Ga", 0.3344, 0.0001, 0.0541], ["Ga", 0.1674, 0.1639, 0.0554], ["Ga", 0.3362, 0.503, 0.056], ["Ga", 0.4996, 0.8327, 0.0542], ["Ga", 0.5003, 0.3328, 0.0544], ["Ga", 0.6684, 0.6671, 0.0549], ["Ga", 0.8332, 0.9975, 0.0558], ["Ga", 0.6639, 0.1673, 0.0556], ["Ga", 0.8334, 0.5001, 0.0539], ["Ga", 0.0001, 0.8332, 0.054], ["Ga", 0.0009, 0.3361, 0.0564], ["N", 0.0, 0.5, 0.068], ["N", 0.1667, 0.8333, 0.068], ["N", 0.0, 0.0, 0.068], ["N", 0.1667, 0.3333, 0.068], ["N", 0.3333, 0.6667, 0.068], ["N", 0.3333, 0.1667, 0.068], ["N", 0.5, 0.5, 0.068], ["N", 0.6667, 0.8333, 0.068], ["N", 0.5, 0.0, 0.068], ["N", 0.6667, 0.3333, 0.068], ["N", 0.8333, 0.6667, 0.068], ["N", 0.8333, 0.1667, 0.068], ["Ga", 0.0, 0.5, 0.1091], ["Ga", 0.1667, 0.8333, 0.1091], ["Ga", 0.0, 0.0, 0.1091], ["Ga", 0.1667, 0.3333, 0.1091], ["Ga", 0.3333, 0.6667, 0.1091], ["Ga", 0.3333, 0.1667, 0.1091], ["Ga", 0.5, 0.5, 0.1091], ["Ga", 0.6667, 0.8333, 0.1091], ["Ga", 0.5, 0.0, 0.1091], ["Ga", 0.6667, 0.3333, 0.1091], ["Ga", 0.8333, 0.6667, 0.1091], ["Ga", 0.8333, 0.1667, 0.1091], ["N", 0.1667, 0.6667, 0.1225], ["N", 0.3333, 1.0, 0.1225], ["N", 0.1667, 0.1667, 0.1225], ["N", 0.3333, 0.5, 0.1225], ["N", 0.5, 0.8333, 0.1225], ["N", 0.5, 0.3333, 0.1225], ["N", 0.6667, 0.6667, 0.1225], ["N", 0.8333, 1.0, 0.1225], ["N", 0.6667, 0.1667, 0.1225], ["N", 0.8333, 0.5, 0.1225], ["N", 0.0, 0.8333, 0.1225], ["N", 1.0, 0.3333, 0.1225], ["Ga", 0.1667, 0.6667, 0.1636], ["Ga", 0.3333, 1.0, 0.1636], ["Ga", 0.1667, 0.1667, 0.1636], ["Ga", 0.3333, 0.5, 0.1636], ["Ga", 0.5, 0.8333, 0.1636], ["Ga", 0.5, 0.3333, 0.1636], ["Ga", 0.6667, 0.6667, 0.1636], ["Ga", 0.8333, 1.0, 0.1636], ["Ga", 0.6667, 0.1667, 0.1636], ["Ga", 0.8333, 0.5, 0.1636], ["Ga", 0.0, 0.8333, 0.1636], ["Ga", 1.0, 0.3333, 0.1636], ["N", 0.0, 0.5, 0.1771], ["N", 0.1667, 0.8333, 0.1771], ["N", 0.0, 0.0, 0.1771], ["N", 0.1667, 0.3333, 0.1771], ["N", 0.3333, 0.6667, 0.1771], ["N", 0.3333, 0.1667, 0.1771], ["N", 0.5, 0.5, 0.1771], ["N", 0.6667, 0.8333, 0.1771], ["N", 0.5, 0.0, 0.1771], ["N", 0.6667, 0.3333, 0.1771], ["N", 0.8333, 0.6667, 0.1771], ["N", 0.8333, 0.1667, 0.1771], ["Ga", 0.0, 0.5, 0.2182], ["Ga", 0.1667, 0.8333, 0.2182], ["Ga", 0.0, 0.0, 0.2182], ["Ga", 0.1667, 0.3333, 0.2182], ["Ga", 0.3333, 0.6667, 0.2182], ["Ga", 0.3333, 0.1667, 0.2182], ["Ga", 0.5, 0.5, 0.2182], ["Ga", 0.6667, 0.8333, 0.2182], ["Ga", 0.5, 0.0, 0.2182], ["Ga", 0.6667, 0.3333, 0.2182], ["Ga", 0.8333, 0.6667, 0.2182], ["Ga", 0.8333, 0.1667, 0.2182], ["N", 0.1667, 0.6667, 0.2316], ["N", 0.3333, 1.0, 0.2316], ["N", 0.1667, 0.1667, 0.2316], ["N", 0.3333, 0.5, 0.2316], ["N", 0.5, 0.8333, 0.2316], ["N", 0.5, 0.3333, 0.2316], ["N", 0.6667, 0.6667, 0.2316], ["N", 0.8333, 1.0, 0.2316], ["N", 0.6667, 0.1667, 0.2316], ["N", 0.8333, 0.5, 0.2316], ["N", 0.0, 0.8333, 0.2316], ["N", 1.0, 0.3333, 0.2316], ["H", 0.3333, 1.0, 0.253], ["H", 0.1667, 0.1667, 0.253], ["H", 0.3333, 0.5, 0.253], ["H", 0.5, 0.8333, 0.253], ["H", 0.6667, 0.6667, 0.253], ["H", 0.6667, 0.1667, 0.253], ["H", 0.8333, 0.5, 0.253], ["H", 0.0, 0.8333, 0.253], ["H", 1.0, 0.3333, 0.253], ["O", 0.0208, 0.3823, 0.854], ["O", 0.0139, 0.2337, 0.9114], ["O", 0.2936, 0.2509, 0.6933], ["Tm", 0.5067, 0.8295, 0.8728], ["Tm", 0.4787, 0.2719, 0.7156], ["O", 0.5341, 0.1991, 0.7968], ["O", 0.6682, 0.3424, 0.9596], ["Tm", 0.6574, 0.1549, 0.6495], ["N", 0.0392, 0.1023, 0.7413], ["O", 0.4369, 0.2, 0.9046], ["O", 0.035, 0.7657, 0.7335], ["O", 0.1203, 0.3576, 0.7964], ["Tm", 0.8291, 0.0258, 0.7209], ["O", 0.9045, 0.9092, 0.8058], ["O", 0.3801, 0.5914, 0.8008], ["O", 0.1521, 0.4211, 0.6772], ["O", 0.0008, 0.0211, 0.6292], ["N", 0.8426, 0.1676, 0.6322], ["O", 0.6499, 0.3264, 0.6303], ["Tm", 0.1789, 0.7667, 0.8857], ["O", 0.9903, 0.0237, 0.961], ["Tm", 0.3059, 0.8823, 0.8279], ["Tm", 0.2289, 0.4839, 0.836], ["O", 0.6846, 0.3278, 0.736], ["O", 0.4322, 0.3055, 0.7554], ["Tm", 0.8219, 0.6542, 0.7149], ["La", 0.5162, 0.6405, 0.7112], ["O", 0.3331, 0.6846, 0.9042], ["O", 0.4818, 0.1409, 0.6771], ["La", 0.1492, 0.4846, 0.9249], ["La", 0.145, 0.6353, 0.7171], ["O", 0.2868, 0.7002, 0.8478], ["Tm", 0.6565, 0.4093, 0.7759], ["O", 0.8623, 0.672, 0.9605], ["La", 0.8688, 0.4625, 0.8565], ["O", 0.6956, 0.1008, 0.6965], ["Tm", 0.6181, 0.0491, 0.7965], ["O", 0.6027, 0.4837, 0.6975], ["La", 0.5112, 0.6789, 0.9345], ["O", 0.3274, 0.0766, 0.846], ["O", 0.1767, 0.8488, 0.962], ["Tm", 0.5321, 0.1491, 0.8702], ["Tm", 0.4478, 0.9596, 0.7059], ["O", 0.5337, 0.4703, 0.8009], ["Tm", 0.3261, 0.3974, 0.7782], ["O", 0.8665, 0.487, 0.7975], ["Tm", 0.9737, 0.3923, 0.7766], ["Tm", 0.0402, 0.2158, 0.6488], ["O", 0.3001, 0.4821, 0.7392], ["Tm", 0.3296, 0.0801, 0.7744], ["O", 0.1414, 0.9257, 0.9077], ["O", 0.1315, 0.6238, 0.7674], ["O", 0.9882, 0.3643, 0.731], ["La", 0.467, 0.3662, 0.6528], ["O", 0.3473, 0.0453, 0.7299], ["O", 0.5978, 0.3664, 0.8539], ["O", 0.0909, 0.7917, 0.8488], ["Tm", 0.5296, 0.4916, 0.877], ["La", 0.7857, 0.0597, 0.9412], ["La", 0.3775, 0.9999, 0.9347], ["O", 0.4911, 0.9839, 0.6275], ["O", 0.9691, 0.1029, 0.6858], ["Tm", 0.4979, 0.3562, 0.9382], ["O", 0.315, 0.6263, 0.9614], ["O", 0.8204, 0.6712, 0.6294], ["O", 0.9834, 0.4621, 0.9596], ["O", 0.0012, 0.5721, 0.9024], ["Tm", 0.0875, 0.9755, 0.8316], ["N", 0.2248, 0.1759, 0.7992], ["Tm", 0.3152, 0.9762, 0.6475], ["O", 0.5041, 0.6585, 0.6639], ["Tm", 0.1506, 0.3065, 0.7148], ["O", 0.3425, 0.1703, 0.9604], ["O", 0.0353, 0.0922, 0.8609], ["O", 0.9156, 0.5344, 0.6915], ["O", 0.3291, 0.158, 0.6283], ["Tm", 0.992, 0.7097, 0.7772], ["La", 0.2845, 0.6059, 0.6488], ["Tm", 0.8348, 0.5049, 0.9354], ["O", 0.1482, 0.8181, 0.6252], ["O", 0.3285, 0.3713, 0.8544], ["La", 0.2059, 0.1841, 0.894], ["O", 0.5752, 0.6836, 0.8575], ["La", 0.8031, 0.8508, 0.6574], ["O", 0.3746, 0.428, 0.912], ["Tm", 0.985, 0.66, 0.6515], ["O", 0.7551, 0.2531, 0.8764], ["O", 0.3967, 0.9397, 0.8871], ["Tm", 0.3736, 0.7322, 0.7718], ["Tm", 0.0165, 0.8665, 0.9435], ["O", 0.5078, 0.5154, 0.9644], ["O", 0.4096, 0.7761, 0.728], ["N", 0.3172, 0.4207, 0.6214], ["Tm", 0.818, 0.3262, 0.7074], ["O", 0.9603, 0.8038, 0.6785], ["N", 0.7034, 0.9678, 0.8999], ["Tm", 0.8904, 0.1599, 0.8751], ["O", 0.7738, 0.6248, 0.7598], ["O", 0.3987, 0.9229, 0.786], ["La", 0.6489, 0.717, 0.8083], ["O", 0.548, 0.9855, 0.8386], ["Tm", 0.0058, 0.1169, 0.7858], ["La", 0.1154, 0.9857, 0.7095], ["O", 0.1581, 0.8919, 0.7958], ["O", 0.6859, 0.8408, 0.9623], ["O", 0.5568, 0.0149, 0.9619], ["N", 0.7529, 0.8161, 0.708], ["O", 0.8325, 0.1666, 0.7813], ["N", 0.2669, 0.8113, 0.6802], ["Tm", 0.4152, 0.2776, 0.8262], ["O", 0.0484, 0.527, 0.6286], ["O", 0.5996, 0.8531, 0.7807], ["O", 0.6722, 0.5095, 0.9105]]}, "structure_after_r2scan": {"lattice_angstrom": [[9.567, 5.524, 0.0], [-9.567, 5.524, 0.0], [0.0, 0.0, 47.622]], "sites_fractional": [["Ga", 0.0027, 0.4983, 0.5916], ["Ga", 0.1567, 0.8319, 0.5872], ["Ga", 0.001, 0.004, 0.5918], ["Ga", 0.1843, 0.3458, 0.5896], ["Ga", 0.3289, 0.6679, 0.578], ["Ga", 0.3287, 0.1664, 0.5896], ["Ga", 0.4707, 0.4911, 0.5903], ["Ga", 0.6668, 0.8341, 0.5819], ["Ga", 0.497, 0.0025, 0.5886], ["Ga", 0.6638, 0.3353, 0.5918], ["Ga", 0.8271, 0.6654, 0.5913], ["Ga", 0.8359, 0.1703, 0.5936], ["N", 0.1619, 0.6678, 0.574], ["N", 0.3293, 0.9988, 0.5752], ["N", 0.1648, 0.1685, 0.5757], ["N", 0.3306, 0.5066, 0.5697], ["N", 0.4996, 0.8365, 0.5748], ["N", 0.4972, 0.3367, 0.5767], ["N", 0.6538, 0.6587, 0.5774], ["N", 0.8326, 0.0021, 0.5761], ["N", 0.6665, 0.1688, 0.5768], ["N", 0.8339, 0.5005, 0.5775], ["N", 0.9899, 0.8339, 0.5756], ["N", 0.006, 0.3343, 0.5773], ["Ga", 0.1622, 0.6661, 0.5332], ["Ga", 0.3328, 0.0007, 0.5347], ["Ga", 0.1664, 0.1667, 0.5352], ["Ga", 0.333, 0.4978, 0.531], ["Ga", 0.5012, 0.8362, 0.5326], ["Ga", 0.5001, 0.3332, 0.5357], ["Ga", 0.665, 0.6627, 0.535], ["Ga", 0.8369, 0.0039, 0.5348], ["Ga", 0.6683, 0.1686, 0.5359], ["Ga", 0.8332, 0.4994, 0.5362], ["Ga", 0.9976, 0.834, 0.5352], ["Ga", 0.0014, 0.3336, 0.5362], ["N", 0.0, 0.5, 0.5212], ["N", 0.1667, 0.8333, 0.5212], ["N", 0.0, 0.0, 0.5212], ["N", 0.1667, 0.3333, 0.5212], ["N", 0.3333, 0.6667, 0.5212], ["N", 0.3333, 0.1667, 0.5212], ["N", 0.5, 0.5, 0.5212], ["N", 0.6667, 0.8333, 0.5212], ["N", 0.5, 0.0, 0.5212], ["N", 0.6667, 0.3333, 0.5212], ["N", 0.8333, 0.6667, 0.5212], ["N", 0.8333, 0.1667, 0.5212], ["Ga", 0.0, 0.5, 0.4801], ["Ga", 0.1667, 0.8333, 0.4801], ["Ga", 0.0, 0.0, 0.4801], ["Ga", 0.1667, 0.3333, 0.4801], ["Ga", 0.3333, 0.6667, 0.4801], ["Ga", 0.3333, 0.1667, 0.4801], ["Ga", 0.5, 0.5, 0.4801], ["Ga", 0.6667, 0.8333, 0.4801], ["Ga", 0.5, 0.0, 0.4801], ["Ga", 0.6667, 0.3333, 0.4801], ["Ga", 0.8333, 0.6667, 0.4801], ["Ga", 0.8333, 0.1667, 0.4801], ["N", 0.1667, 0.6667, 0.4667], ["N", 0.3333, 1.0, 0.4667], ["N", 0.1667, 0.1667, 0.4667], ["N", 0.3333, 0.5, 0.4667], ["N", 0.5, 0.8333, 0.4667], ["N", 0.5, 0.3333, 0.4667], ["N", 0.6667, 0.6667, 0.4667], ["N", 0.8333, 1.0, 0.4667], ["N", 0.6667, 0.1667, 0.4667], ["N", 0.8333, 0.5, 0.4667], ["N", 0.0, 0.8333, 0.4667], ["N", 1.0, 0.3333, 0.4667], ["Ga", 0.1667, 0.6667, 0.4256], ["Ga", 0.3333, 1.0, 0.4256], ["Ga", 0.1667, 0.1667, 0.4256], ["Ga", 0.3333, 0.5, 0.4256], ["Ga", 0.5, 0.8333, 0.4256], ["Ga", 0.5, 0.3333, 0.4256], ["Ga", 0.6667, 0.6667, 0.4256], ["Ga", 0.8333, 1.0, 0.4256], ["Ga", 0.6667, 0.1667, 0.4256], ["Ga", 0.8333, 0.5, 0.4256], ["Ga", 0.0, 0.8333, 0.4256], ["Ga", 1.0, 0.3333, 0.4256], ["N", 0.0, 0.5, 0.4121], ["N", 0.1667, 0.8333, 0.4121], ["N", 0.0, 0.0, 0.4121], ["N", 0.1667, 0.3333, 0.4121], ["N", 0.3333, 0.6667, 0.4121], ["N", 0.3333, 0.1667, 0.4121], ["N", 0.5, 0.5, 0.4121], ["N", 0.6667, 0.8333, 0.4121], ["N", 0.5, 0.0, 0.4121], ["N", 0.6667, 0.3333, 0.4121], ["N", 0.8333, 0.6667, 0.4121], ["N", 0.8333, 0.1667, 0.4121], ["Ga", 0.0, 0.5, 0.371], ["Ga", 0.1667, 0.8333, 0.371], ["Ga", 0.0, 0.0, 0.371], ["Ga", 0.1667, 0.3333, 0.371], ["Ga", 0.3333, 0.6667, 0.371], ["Ga", 0.3333, 0.1667, 0.371], ["Ga", 0.5, 0.5, 0.371], ["Ga", 0.6667, 0.8333, 0.371], ["Ga", 0.5, 0.0, 0.371], ["Ga", 0.6667, 0.3333, 0.371], ["Ga", 0.8333, 0.6667, 0.371], ["Ga", 0.8333, 0.1667, 0.371], ["N", 0.1667, 0.6667, 0.3576], ["N", 0.3333, 1.0, 0.3576], ["N", 0.1667, 0.1667, 0.3576], ["N", 0.3333, 0.5, 0.3576], ["N", 0.5, 0.8333, 0.3576], ["N", 0.5, 0.3333, 0.3576], ["N", 0.6667, 0.6667, 0.3576], ["N", 0.8333, 1.0, 0.3576], ["N", 0.6667, 0.1667, 0.3576], ["N", 0.8333, 0.5, 0.3576], ["N", 0.0, 0.8333, 0.3576], ["N", 1.0, 0.3333, 0.3576], ["H", 0.3333, 1.0, 0.3362], ["H", 0.1667, 0.1667, 0.3362], ["H", 0.3333, 0.5, 0.3362], ["H", 0.5, 0.8333, 0.3362], ["H", 0.6667, 0.6667, 0.3362], ["H", 0.6667, 0.1667, 0.3362], ["H", 0.8333, 0.5, 0.3362], ["H", 0.0, 0.8333, 0.3362], ["H", 1.0, 0.3333, 0.3362], ["Ga", 0.0009, 0.4984, 0.9974], ["Ga", 0.169, 0.8334, 0.0001], ["Ga", 0.0, 0.0034, 0.9992], ["Ga", 0.1728, 0.3331, 0.0075], ["Ga", 0.3313, 0.6616, 0.9987], ["Ga", 0.3378, 0.165, 0.9989], ["Ga", 0.5055, 0.5012, 0.0019], ["Ga", 0.6681, 0.8294, 0.0003], ["Ga", 0.5083, 0.9972, 0.9992], ["Ga", 0.6687, 0.334, 0.9984], ["Ga", 0.8364, 0.6653, 0.9991], ["Ga", 0.8347, 0.1667, 0.0062], ["N", 0.1654, 0.6634, 0.0127], ["N", 0.3401, 0.9992, 0.013], ["N", 0.17, 0.1646, 0.0137], ["N", 0.3367, 0.4999, 0.015], ["N", 0.4994, 0.8272, 0.0134], ["N", 0.5025, 0.3312, 0.0138], ["N", 0.6736, 0.6675, 0.0144], ["N", 0.834, 0.9998, 0.0145], ["N", 0.6694, 0.1692, 0.014], ["N", 0.8364, 0.4985, 0.013], ["N", 0.0016, 0.8364, 0.0131], ["N", 0.0044, 0.3338, 0.0139], ["Ga", 0.1664, 0.6663, 0.0536], ["Ga", 0.3344, 0.9998, 0.0538], ["Ga", 0.1674, 0.1642, 0.055], ["Ga", 0.3358, 0.5025, 0.0556], ["Ga", 0.4996, 0.8325, 0.054], ["Ga", 0.5005, 0.3327, 0.0542], ["Ga", 0.6686, 0.6672, 0.0546], ["Ga", 0.8332, 0.9983, 0.0553], ["Ga", 0.6648, 0.1672, 0.0549], ["Ga", 0.8334, 0.5, 0.0536], ["Ga", 0.9997, 0.833, 0.0539], ["Ga", 0.0002, 0.3352, 0.0557], ["N", 0.0, 0.5, 0.068], ["N", 0.1667, 0.8333, 0.068], ["N", 0.0, 0.0, 0.068], ["N", 0.1667, 0.3333, 0.068], ["N", 0.3333, 0.6667, 0.068], ["N", 0.3333, 0.1667, 0.068], ["N", 0.5, 0.5, 0.068], ["N", 0.6667, 0.8333, 0.068], ["N", 0.5, 0.0, 0.068], ["N", 0.6667, 0.3333, 0.068], ["N", 0.8333, 0.6667, 0.068], ["N", 0.8333, 0.1667, 0.068], ["Ga", 0.0, 0.5, 0.1091], ["Ga", 0.1667, 0.8333, 0.1091], ["Ga", 0.0, 0.0, 0.1091], ["Ga", 0.1667, 0.3333, 0.1091], ["Ga", 0.3333, 0.6667, 0.1091], ["Ga", 0.3333, 0.1667, 0.1091], ["Ga", 0.5, 0.5, 0.1091], ["Ga", 0.6667, 0.8333, 0.1091], ["Ga", 0.5, 0.0, 0.1091], ["Ga", 0.6667, 0.3333, 0.1091], ["Ga", 0.8333, 0.6667, 0.1091], ["Ga", 0.8333, 0.1667, 0.1091], ["N", 0.1667, 0.6667, 0.1225], ["N", 0.3333, 1.0, 0.1225], ["N", 0.1667, 0.1667, 0.1225], ["N", 0.3333, 0.5, 0.1225], ["N", 0.5, 0.8333, 0.1225], ["N", 0.5, 0.3333, 0.1225], ["N", 0.6667, 0.6667, 0.1225], ["N", 0.8333, 1.0, 0.1225], ["N", 0.6667, 0.1667, 0.1225], ["N", 0.8333, 0.5, 0.1225], ["N", 0.0, 0.8333, 0.1225], ["N", 1.0, 0.3333, 0.1225], ["Ga", 0.1667, 0.6667, 0.1636], ["Ga", 0.3333, 1.0, 0.1636], ["Ga", 0.1667, 0.1667, 0.1636], ["Ga", 0.3333, 0.5, 0.1636], ["Ga", 0.5, 0.8333, 0.1636], ["Ga", 0.5, 0.3333, 0.1636], ["Ga", 0.6667, 0.6667, 0.1636], ["Ga", 0.8333, 1.0, 0.1636], ["Ga", 0.6667, 0.1667, 0.1636], ["Ga", 0.8333, 0.5, 0.1636], ["Ga", 0.0, 0.8333, 0.1636], ["Ga", 1.0, 0.3333, 0.1636], ["N", 0.0, 0.5, 0.1771], ["N", 0.1667, 0.8333, 0.1771], ["N", 0.0, 0.0, 0.1771], ["N", 0.1667, 0.3333, 0.1771], ["N", 0.3333, 0.6667, 0.1771], ["N", 0.3333, 0.1667, 0.1771], ["N", 0.5, 0.5, 0.1771], ["N", 0.6667, 0.8333, 0.1771], ["N", 0.5, 0.0, 0.1771], ["N", 0.6667, 0.3333, 0.1771], ["N", 0.8333, 0.6667, 0.1771], ["N", 0.8333, 0.1667, 0.1771], ["Ga", 0.0, 0.5, 0.2182], ["Ga", 0.1667, 0.8333, 0.2182], ["Ga", 0.0, 0.0, 0.2182], ["Ga", 0.1667, 0.3333, 0.2182], ["Ga", 0.3333, 0.6667, 0.2182], ["Ga", 0.3333, 0.1667, 0.2182], ["Ga", 0.5, 0.5, 0.2182], ["Ga", 0.6667, 0.8333, 0.2182], ["Ga", 0.5, 0.0, 0.2182], ["Ga", 0.6667, 0.3333, 0.2182], ["Ga", 0.8333, 0.6667, 0.2182], ["Ga", 0.8333, 0.1667, 0.2182], ["N", 0.1667, 0.6667, 0.2316], ["N", 0.3333, 1.0, 0.2316], ["N", 0.1667, 0.1667, 0.2316], ["N", 0.3333, 0.5, 0.2316], ["N", 0.5, 0.8333, 0.2316], ["N", 0.5, 0.3333, 0.2316], ["N", 0.6667, 0.6667, 0.2316], ["N", 0.8333, 1.0, 0.2316], ["N", 0.6667, 0.1667, 0.2316], ["N", 0.8333, 0.5, 0.2316], ["N", 0.0, 0.8333, 0.2316], ["N", 1.0, 0.3333, 0.2316], ["H", 0.3333, 1.0, 0.253], ["H", 0.1667, 0.1667, 0.253], ["H", 0.3333, 0.5, 0.253], ["H", 0.5, 0.8333, 0.253], ["H", 0.6667, 0.6667, 0.253], ["H", 0.6667, 0.1667, 0.253], ["H", 0.8333, 0.5, 0.253], ["H", 0.0, 0.8333, 0.253], ["H", 1.0, 0.3333, 0.253], ["O", 0.016, 0.3696, 0.8528], ["O", 0.0187, 0.2276, 0.9105], ["O", 0.2852, 0.2394, 0.6926], ["Tm", 0.5054, 0.8162, 0.8722], ["Tm", 0.4717, 0.2609, 0.7155], ["O", 0.532, 0.1825, 0.797], ["O", 0.6691, 0.3379, 0.9601], ["Tm", 0.6476, 0.1447, 0.6497], ["N", 0.0368, 0.0956, 0.7415], ["O", 0.4384, 0.194, 0.9048], ["O", 0.0242, 0.7503, 0.7346], ["O", 0.1164, 0.3423, 0.7968], ["Tm", 0.8206, 0.0193, 0.724], ["O", 0.9022, 0.8871, 0.8051], ["O", 0.3763, 0.5759, 0.801], ["O", 0.1567, 0.4253, 0.6781], ["O", 0.9989, 0.0228, 0.6297], ["N", 0.8385, 0.1674, 0.6324], ["O", 0.6432, 0.319, 0.6302], ["Tm", 0.1784, 0.7556, 0.8856], ["O", 0.9912, 0.022, 0.9613], ["Tm", 0.3037, 0.8692, 0.8278], ["Tm", 0.2299, 0.4732, 0.8362], ["O", 0.6842, 0.3263, 0.7348], ["O", 0.4303, 0.2904, 0.7559], ["Tm", 0.8112, 0.6385, 0.7162], ["La", 0.5097, 0.6355, 0.7108], ["O", 0.3324, 0.671, 0.904], ["O", 0.4733, 0.1315, 0.6766], ["La", 0.1507, 0.4741, 0.9247], ["La", 0.1351, 0.6231, 0.7174], ["O", 0.2882, 0.6905, 0.8485], ["Tm", 0.6515, 0.3928, 0.7763], ["O", 0.8632, 0.665, 0.9608], ["La", 0.866, 0.4552, 0.856], ["O", 0.6847, 0.0873, 0.6966], ["Tm", 0.6154, 0.0333, 0.7965], ["O", 0.5906, 0.4753, 0.697], ["La", 0.5133, 0.6766, 0.9341], ["O", 0.3216, 0.0588, 0.8472], ["O", 0.1675, 0.8478, 0.9622], ["Tm", 0.5356, 0.1386, 0.8712], ["Tm", 0.4406, 0.9465, 0.7051], ["O", 0.5286, 0.4525, 0.8013], ["Tm", 0.3223, 0.3805, 0.7785], ["O", 0.8622, 0.4733, 0.799], ["Tm", 0.9715, 0.3808, 0.7771], ["Tm", 0.0363, 0.2148, 0.6503], ["O", 0.2997, 0.4743, 0.7397], ["Tm", 0.3265, 0.063, 0.7744], ["O", 0.1412, 0.9192, 0.9073], ["O", 0.1251, 0.61, 0.7681], ["O", 0.9839, 0.3567, 0.731], ["La", 0.4589, 0.3571, 0.6531], ["O", 0.3395, 0.0316, 0.7292], ["O", 0.6014, 0.3552, 0.854], ["O", 0.0812, 0.7681, 0.8487], ["Tm", 0.5331, 0.4833, 0.8765], ["La", 0.7801, 0.0561, 0.9401], ["La", 0.3698, 0.9932, 0.9346], ["O", 0.4815, 0.9766, 0.627], ["O", 0.9578, 0.1035, 0.6871], ["Tm", 0.4981, 0.3522, 0.9382], ["O", 0.3154, 0.6211, 0.9617], ["O", 0.8145, 0.6683, 0.6294], ["O", 0.9836, 0.4533, 0.9602], ["O", 0.0037, 0.564, 0.9029], ["Tm", 0.0828, 0.9571, 0.8321], ["N", 0.2218, 0.1582, 0.7996], ["Tm", 0.3041, 0.9703, 0.6477], ["O", 0.5154, 0.6815, 0.6637], ["Tm", 0.1462, 0.2994, 0.7154], ["O", 0.3421, 0.1685, 0.9609], ["O", 0.0326, 0.0821, 0.8601], ["O", 0.9065, 0.5244, 0.6912], ["O", 0.3237, 0.1534, 0.6275], ["Tm", 0.9848, 0.6967, 0.7789], ["La", 0.2861, 0.6118, 0.6499], ["Tm", 0.8365, 0.497, 0.9351], ["O", 0.1386, 0.8136, 0.6246], ["O", 0.3282, 0.3593, 0.8548], ["La", 0.2078, 0.1763, 0.8928], ["O", 0.5762, 0.6732, 0.8566], ["La", 0.7952, 0.8479, 0.6596], ["O", 0.3767, 0.4233, 0.9123], ["Tm", 0.9781, 0.6538, 0.6519], ["O", 0.7577, 0.2473, 0.8798], ["O", 0.3986, 0.9287, 0.8884], ["Tm", 0.3655, 0.7128, 0.7714], ["Tm", 0.0065, 0.8611, 0.9419], ["O", 0.5119, 0.514, 0.9646], ["O", 0.3974, 0.7631, 0.7274], ["N", 0.3206, 0.4239, 0.6212], ["Tm", 0.8143, 0.3156, 0.7065], ["O", 0.9521, 0.7948, 0.6791], ["N", 0.7015, 0.9516, 0.9013], ["Tm", 0.8954, 0.1583, 0.8742], ["O", 0.7649, 0.612, 0.7615], ["O", 0.3973, 0.9073, 0.7861], ["La", 0.6487, 0.7007, 0.8062], ["O", 0.5521, 0.9777, 0.8394], ["Tm", 0.0046, 0.1029, 0.7864], ["La", 0.1046, 0.9729, 0.7109], ["O", 0.1572, 0.8761, 0.7966], ["O", 0.6872, 0.8379, 0.9627], ["O", 0.5492, 0.0063, 0.962], ["N", 0.749, 0.8095, 0.7098], ["O", 0.8272, 0.1512, 0.7789], ["N", 0.2569, 0.797, 0.679], ["Tm", 0.412, 0.2601, 0.8268], ["O", 0.0489, 0.5244, 0.6285], ["O", 0.5963, 0.8375, 0.7792], ["O", 0.6746, 0.5048, 0.9108]]}, "definitions": "The barrier for holes is the channel's valence edge less the insulator's, and that for electrons is the insulator's conduction edge less the channel's. By our own rule, the glass's valence edge passes over one filled level for every 20 anions, which in oxides usually puts it 0.2 to 0.7 eV under the highest, and with nitrogen can put it further. Its conduction edge passes over up to as many empty levels that are spread over fewer than ten atoms.", "run_times": ["r²SCAN and HSE06 on the channel's crystal in our DFT code (4 atoms): 11 s on 16 vCPUs (Intel Xeon).", "melt, quench and vibrations of the glass with PET-MAD, 6 runs (97 atoms): 993 to 2,987 s each on 4 vCPUs (AMD EPYC, Intel Xeon).", "r²SCAN relaxation of the glass in our DFT code, 6 runs (97 atoms): 182 to 923 s each on 16 vCPUs (AMD EPYC, Intel Xeon).", "levels of the glass in our DFT code, once with HSE06 and twice with dielectric-dependent PBE0, 6 runs (97 atoms): 268 to 730 s each on 16 vCPUs (AMD EPYC, Intel Xeon).", "melt and quench of the insulator on the channel with PET-MAD, 10 runs (281 atoms): 1,071 to 1,629 s each on 16 vCPUs (AMD EPYC).", "r²SCAN relaxation of the stack in our DFT code, 10 runs (371 atoms): 504 to 968 s each on 16 vCPUs (AMD EPYC, Intel Xeon)."]}